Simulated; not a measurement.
{"subject": "Diffusion of one Cr adatom on Fe(110)", "series": ["Adatoms on Fe(110), in which the adatom changes", "Cr adatoms on metals' bcc (110) faces, in which the substrate's metal changes"], "substrate": "The cell has Fe₆₄ and one adatom, in 9.91 × 9.91 Å at 109°, and is 21.6 Å high. It was cut from the bcc crystal (a = 2.861 Å in RPBE), with close-packed rows along x, and its lowest 32 atoms are held. In RPBE the slab's moments of over 0.3 μB are all parallel. The clean slab was relaxed in each semilocal method, also from one random shake, which found nothing lower by over 0.02 eV. No other reconstruction was tried, whatever the real face does.", "method": {"RPBE": "Plane-wave PAW in the DFT code, with a cutoff of 420 eV (the middle of a smooth one), 3 × 3 k-points centred on Γ, Gaussian smearing of 0.15 eV extrapolated to zero, and a dipole correction. Spin is collinear, with a free moment. Each site and saddle is converged to 0.03 eV/Å on DFT's own forces, and each saddle's DFT curvature along its path is negative or nearly zero, unless a doubt says otherwise. Forces had an SCF tolerance of 1e-6 eV an atom, which is looser than the default. Each energy had the default, and the program's search for lower electronic states. In a magnetic slab that search keeps the order of the slab's moments.", "r²SCAN+rVV10": "Converged in the same way at its own lattice constant (-0.2%), with a cutoff of 510 eV. Its points began at RPBE's, and it had no search of its own for other sites or paths.", "search": "The learned potential PET-OMat-S v1.0.0, corrected to this case's 12 RPBE points, proposed the structures. From 6 unlike places it found 1 site and traced 2 paths between sites, and 2 exchanges with one surface atom, of which DFT followed the lowest if it came within about 0.6 eV of the hops. Every energy here is DFT's, but which sites a saddle joins, and the stability of each point in other directions, rest on that corrected potential. An exchange that DFT didn't follow can still end far below the adatom's lowest site.", "left_out": "The energies have no zero-point or thermal part, and no spin–orbit coupling. The cell is neutral, and the surface has no defects but those named."}, "known_errors": ["Against 87 measured barriers on flat faces, mostly of metals, r²SCAN+rVV10's median error is 26% (0.08 eV), more often too high than too low, which misses our mark of 20%. Between cases that share an adatom or a substrate and differ by over 0.1 eV, it has the right order in 169 of 186 pairs, with a mean error of 47% of the mean difference. The measurements have errors too, and those of different laboratories sometimes differ severalfold. On the 67 that all three have, the median errors are 25% in r²SCAN+rVV10, 26% in PBEsol and 19% in RPBE.", "Against 26 measured adsorption energies of metal atoms, nearly all on metals, r²SCAN+rVV10's median error is 26% (0.53 eV; always guessing the measured median gives 15%), and it binds too strongly in 21. That misses our mark of 10%.", "A harder search from other starts, begun on another potential, was made for 24 random cases of this sort. It changed none of 31 barriers by over 0.03 eV, and 2 more had a value in only one of the searches. Rearranged structures are only met by chance, and it met one over 0.1 eV below the usual search's lowest in 1 of those cases. In one its lowest site was 1.6 eV (20%) higher.", "In 15 random cases on flat metals, two more layers with a finer k-mesh and more vacuum changed barriers by a mean of 0.01 eV (2% of their mean size) and at most 0.03 eV, and adsorption energies by a mean of 0.04 eV (1% or less of their mean size) and at most 0.14 eV. In 1 case the larger cell gave no barrier. In one more the two cells' lowest sites were unlike structures, 2.8 eV apart.", "In 11 random cases on flat metals, a wider cell changed barriers by a mean of 0.01 eV (3% of their mean size) and at most 0.07 eV, and adsorption energies by a mean of 0.04 eV (1% of their mean size) and at most 0.11 eV. In one more the two cells' lowest sites were unlike structures, 1.1 eV apart."], "meanings": "An adsorption energy is from the clean slab and the free atom, and is negative where the atom binds. A barrier for hopping is the highest saddle on the lowest route that was found from the adatom's lowest site to a copy of it, less that site's energy. A structure counts as rearranged, and not as a site, if an atom of the slab has left its place, or if the adatom lies over 2 Å below where it would touch the slab from above (by covalent radii).", "energies_eV": {"barrier for hopping, in the easiest direction": {"RPBE": 0.182, "r²SCAN+rVV10": 0.181}, "adsorption energy": {"RPBE": -3.169, "r²SCAN+rVV10": -3.456}}, "rates_per_second": {"about": "At 25, 100, 250 and 400 °C, for crossing one copy of that saddle from the site that its barrier counts from, by transition-state theory with no tunnelling or recrossing. Every method takes RPBE's prefactors, which treat the adatom alone, on a held slab, as a quantum harmonic oscillator. The prefactors haven't been checked against measurements, and an error of 0.1 eV in a barrier changes a rate 49-fold at 25 °C and 5.6-fold at 400 °C.", "hopping, in the easiest direction": {"prefactor": "1.9e12, 1.9e12, 1.9e12, 1.9e12 (from vibrations of 1.7, 3.0 and 4.9 THz at the site, and 2.7 and 4.9 THz across the saddle)", "RPBE": "1.6e9, 6.6e9, 3.4e10, 8.2e10", "r²SCAN+rVV10": "1.7e9, 6.8e9, 3.4e10, 8.4e10"}}, "routes_in_RPBE": {"barrier for hopping, in the easiest direction": "Routes of this height span the whole plane. On the corrected potential one of them has 1 move, of 2.5 Å, and advances by (-0.8, 2.3) Å."}, "sites_and_saddles_in_RPBE": {"lowest site": {"place": "a long bridge (the lattice's own site)", "nearest_neighbours_A": "2 Fe at 2.35, 2 Fe at 2.64", "height_over_the_clean_slab's_outermost_atom_A": 1.77, "most_displaced_atom_of_the_slab": "Fe, by 0.08 Å", "adatom's_Bader_charge_e": 0.35, "adatom's_Hirshfeld_moment_muB_along_the_top_layer's": -3.69, "change_in_the_work_function_eV": -0.52, "atoms_around_the_adatom_A": "Cr 0.00 0.00 0.00; Fe -0.86 -1.22 -1.81; Fe 0.86 1.22 -1.81; Fe -1.62 1.15 -1.74; Fe 1.62 -1.15 -1.74; Fe 0.00 0.00 -3.81; Fe -3.30 -1.16 -1.74; Fe 0.00 -3.50 -1.74; Fe 0.00 3.50 -1.74; Fe 3.30 1.17 -1.74"}, "saddle of the hop": {"energy_over_the_lowest_site_eV": 0.182, "place": "a short bridge", "nearest_neighbours_A": "2 Fe at 2.30", "height_over_the_clean_slab's_outermost_atom_A": 1.82, "most_displaced_atom_of_the_slab": "Fe, by 0.09 Å", "adatom's_Bader_charge_e": 0.37, "adatom's_Hirshfeld_moment_muB_along_the_top_layer's": -3.81, "change_in_the_work_function_eV": -0.53, "adatom's_rough_share_of_the_motion_along_the_path": 0.97, "atoms_around_the_adatom_A": "Cr 0.00 0.00 0.00; Fe 1.29 0.00 -1.90; Fe -1.29 0.01 -1.90; Fe -0.41 -2.30 -1.76; Fe 0.41 2.30 -1.76; Fe 2.07 -2.32 -1.79; Fe -2.07 2.32 -1.79; Fe 0.41 -1.18 -3.87; Fe -0.41 1.18 -3.87; Fe 2.88 2.32 -1.80; Fe -2.88 -2.32 -1.80; Fe 3.71 -0.01 -1.81; Fe -3.71 0.02 -1.81"}}, "clean_surface": {"work_function_eV": {"RPBE": 4.62, "r²SCAN+rVV10": 4.99}, "top_layer's_d_band_centre_from_the_Fermi_level_eV": {"RPBE": {"Fe": -0.7}}, "largest_Hirshfeld_moment_of_an_atom_muB": {"RPBE": 2.73, "r²SCAN+rVV10": 2.88}}, "free_atom": {"moment_muB": {"RPBE": 6.0, "r²SCAN+rVV10": 6.0}}, "run_times": ["r²SCAN+rVV10 relaxation of a bulk metal in the DFT code (1 atoms): 10 s on 8 vCPUs (AMD EPYC).", "r²SCAN+rVV10 relaxation of a clean slab (64 atoms): 313 s on 16 vCPUs (AMD EPYC).", "RPBE relaxation of a bulk metal in the DFT code (1 atoms): 7 s on 8 vCPUs (AMD EPYC).", "RPBE relaxation of a clean slab, 2 runs (64 atoms): 170 to 349 s each on 16 vCPUs (Intel Xeon).", "search for sites and paths on the learned potential PET-OMat-S v1.0.0 (65 atoms): 131 s on 8 vCPUs (AMD EPYC).", "RPBE single points that steer the search in the DFT code, 3 runs (65 atoms): 22 to 28 s each on one H100.", "search for sites and paths on the learned potential PET-OMat-S v1.0.0, corrected to the DFT points so far, 2 runs (65 atoms): 183 to 200 s each on 8 vCPUs (AMD EPYC, Intel Xeon).", "RPBE points that settle a minimum, and its search for lower states, in the DFT code (65 atoms): 31 s on one H100.", "RPBE points that settle a saddle, and its search for lower states, in the DFT code (65 atoms): 45 s on one H100.", "RPBE single point of a clean slab, with the search for lower states, in the DFT code (64 atoms): 142 s on 16 vCPUs (AMD EPYC).", "RPBE states of a free atom in the DFT code (1 atoms): 10 s on 8 vCPUs (AMD EPYC).", "RPBE single points for the adatom's vibrations in the DFT code, 2 runs (65 atoms): 25 to 29 s each on one H100.", "r²SCAN+rVV10 single point of a clean slab, with the search for lower states, in the DFT code (64 atoms): 958 s on 16 vCPUs (Intel Xeon).", "r²SCAN+rVV10 states of a free atom in the DFT code (1 atoms): 31 s on 8 vCPUs (AMD EPYC).", "r²SCAN+rVV10 points that settle a minimum, and its search for lower states, in the DFT code (65 atoms): 76 s on one H100.", "r²SCAN+rVV10 points that settle a saddle, and its search for lower states, in the DFT code (65 atoms): 57 s on one H100."]}